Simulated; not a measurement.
{"formula": "Cs3Sb2I9", "space_group": "P-3m1", "property": "relaxed structure and ground state", "method": {"name": "r²SCAN0", "program": "dft", "in_general": "The crystal is relaxed with density functional theory in a plane-wave PAW code, using r²SCAN0, a hybrid of r²SCAN with a quarter of exact exchange, with spin. DFT starts from a learned potential's guess (PET-MAD or PET-OMat) where that lies near the starting structure, and from the starting structure too where the guess goes far. A few collinear magnetic orders are tried wherever a moment survives, and the relaxation keeps the starting symmetry unless such an order lowers it. All this is at 0 K, for perfectly ordered crystals, without zero-point energy, spin–orbit coupling, a Hubbard U or long-range dispersion forces. Here r²SCAN relaxes each crystal first and searches its magnetic orders. r²SCAN0 then relaxes it again on a coarser k-mesh, and its energy is corrected to the usual mesh by the change that r²SCAN shows between the two. In HSE06, where we tested it, that leaves an error of about 2 meV per atom in an insulator, and up to 20 in a metal. Where both functionals give a crystal no moments and a gap of over 0.15 eV, and r²SCAN shows that the coarser mesh displaces its structure, that is corrected in the same way.", "caveats": ["Spin–orbit coupling, which is left out, may narrow this gap. In our tests on 207 iodides, pooled over methods from PBE and r²SCAN to hybrids and G₀W₀, it took 0.2 eV off the gap in the median, and up to 0.5."]}, "structure": {"cell": {"a": 8.527, "c": 10.482}, "sites": [["Cs", "1a", 0, 0, 0], ["Cs", "2d", "1/3", "2/3", 0.3232], ["Sb", "2d", "1/3", "2/3", 0.8114], ["I", "3e", 0.5, 0, 0], ["I", "6i", 0.1701, 0.8299, 0.6637]], "relaxed_in": "r²SCAN0", "starting_structure": "a measured one from the Crystallography Open Database", "before_relaxation": {"space_group": "P-3m1", "cell": {"a": 8.435, "c": 10.39}, "sites": [["Cs", "1a", 0, 0, 0], ["Cs", "2d", "1/3", "2/3", 0.3257], ["Sb", "2d", "1/3", "2/3", 0.8096], ["I", "3e", 0.5, 0, 0], ["I", "6i", 0.1677, 0.8323, 0.6608]]}}, "values": {"volume_Å3_per_atom": 47.15, "density_g_per_cm3": 4.49, "formation_energy_eV_per_atom": -1.072, "band_gap_eV": 2.68, "least_direct_gap_eV": 2.68, "magnetic_order": "none"}, "measured": ["Measured at an unlisted temperature: a = 8.435 Å and c = 10.390 Å (Zhurnal Strukturnoi Khimii 40, 705, 1999; COD 1520793). The relaxed volume is 3.1% larger. In the measured cell, the relaxed fractional coordinates put every atom within 0.05 Å of its measured place."], "notes_on_the_results": {"notes": ["Relaxed Cs₃Sb₂I₉: space group P-3m1, 14 atoms in the primitive cell, 47.15 Å³ per atom, 4.49 g/cm³", "Neighbours: Cs1 has 12 I (6 at 4.26 and 6 at 4.33 Å) [CsI₁₂ cuboctahedron]. Cs2 has 12 I (3 at 4.19, 6 at 4.27 and 3 at 4.31 Å) [CsI₁₂ cuboctahedron]. Sb has 6 I (3 at 2.87 and 3 at 3.16 Å). I1 has 2 Sb at 3.16 Å (180° apart) and 4 Cs (2 at 4.19 and 2 at 4.26 Å). I2 has 1 Sb at 2.87 Å and 4 Cs (2 at 4.27, 1 at 4.31 and 1 at 4.33 Å).", "Formation energy: −1.072 eV per atom, from bcc Cs (space group Im-3m), rhombohedral Sb (space group R-3m) and solid I₂ (space group Cmce).", "Magnetism: no moments.", "r²SCAN had relaxed the crystal to 47.51 Å³ per atom.", "Band gap (r²SCAN0): 2.68 eV, direct, at Γ. The valence bands are as high at a point near k = (0.1, 0.04, 0), to within 0.01 eV. Spin–orbit coupling, which is left out, may narrow this gap. In our tests on 207 iodides, pooled over methods from PBE and r²SCAN to hybrids and G₀W₀, it took 0.2 eV off the gap in the median, and up to 0.5. On this structure r²SCAN's gap is 1.68 eV, and direct. Here k is in the reciprocal axes of the conventional cell."]}, "run_times": {"this_calculation": ["r²SCAN single point, 3 runs (14 atoms): from 12 s (18 k-points, spin-polarised) to 35 s (9 k-points) on 4 vCPUs, summing to 66 s.", "r²SCAN relaxation (14 atoms, 18 k-points, 7 steps): 35 s on 4 vCPUs (Intel Xeon 6975P-C).", "r²SCAN relaxation (14 atoms, 72 k-points, 2 steps): 13 s on 16 vCPUs (Intel Xeon).", "r²SCAN0 relaxation (14 atoms, 9 k-points, 6 steps): 72 s on 16 vCPUs (AMD EPYC).", "r²SCAN single point with band energies (14 atoms, 18 k-points, bands at 35 k-points): 24 s on 16 vCPUs (Intel Xeon).", "r²SCAN single point with band energies, 3 runs (14 atoms, 18 k-points): from 14 s (bands at 9 k-points) to 98 s (bands at 21 k-points) on 4 vCPUs, summing to 2.2 min.", "r²SCAN0 single point with band energies (14 atoms, 18 k-points, bands at 1 k-point): 28 s on 32 vCPUs (AMD EPYC).", "Together these used 60 vCPU-minutes."]}}